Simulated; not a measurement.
{"material": "amorphous Ga₂₉Ge₂₉In₂₉Zn₁₃ oxide", "nominal_atomic_percent": {"Ga": 11.24, "Ge": 11.24, "In": 11.24, "O": 61.24, "Zn": 5.04}, "how_its_cells_were_made": "The learned potential PET-MAD-S 1.6 cooled 6 melts of about 98 atoms (starting temperature 3300 to 3700 K) at 73 to 81 K/ps, with its pressure corrected to DFT's, to 45% of their starting temperature, and then to 300 K in a few ps. VASP, in r²SCAN+rVV10 without spin, then relaxed each glass's atoms and volume at 0 K. Springs kept the hot anions from pairing. So fast a quench leaves more disorder than a real glass has, and the composition may really crystallise or unmix.", "cell": "Number 5 of 6. One cell's values scatter about the glass's.", "atoms_in_the_cell": {"Ga": 11, "Ge": 11, "In": 11, "O": 60, "Zn": 5}, "structure": {"method": "A learned potential's quench, last relaxed in r²SCAN+rVV10 by our DFT code.", "cubic_cell_side_angstrom": 10.583, "positions_angstrom": {"Ga": [[4.09, 7.24, 9.47], [5.42, 10.5, 9.0], [10.05, 5.47, 9.98], [7.94, 3.28, 8.0], [1.22, 3.24, 1.68], [7.88, 10.12, 0.56], [9.96, 3.1, 5.01], [2.58, 10.39, 8.59], [2.91, 1.54, 5.97], [0.03, 10.33, 5.57], [0.18, 8.59, 1.59]], "Ge": [[6.48, 2.32, 0.15], [2.57, 8.15, 6.69], [5.66, 4.9, 8.42], [2.06, 6.28, 1.29], [4.86, 0.77, 4.04], [7.44, 5.41, 1.08], [8.1, 0.12, 6.9], [10.39, 5.75, 6.73], [9.41, 1.08, 2.98], [9.67, 2.49, 10.58], [10.13, 10.03, 9.36]], "In": [[0.37, 2.36, 7.74], [2.76, 4.9, 7.54], [5.53, 6.28, 3.4], [9.97, 6.25, 3.51], [5.13, 3.61, 5.34], [7.66, 9.04, 3.5], [3.24, 2.81, 9.97], [5.55, 8.67, 6.03], [2.2, 0.6, 2.5], [2.14, 4.65, 4.33], [4.89, 9.09, 1.33]], "O": [[0.24, 1.66, 5.73], [3.67, 7.67, 5.41], [1.17, 8.84, 5.84], [10.34, 6.29, 8.37], [7.28, 4.9, 7.56], [9.59, 8.18, 2.95], [9.76, 10.29, 7.53], [7.42, 3.57, 1.15], [10.21, 1.99, 1.71], [0.18, 0.19, 3.64], [9.94, 9.89, 0.62], [0.43, 6.79, 0.69], [6.46, 10.34, 7.47], [3.91, 0.97, 9.09], [8.37, 9.33, 9.43], [5.97, 10.08, 4.52], [1.83, 9.13, 2.18], [8.34, 5.45, 2.58], [6.75, 7.51, 4.53], [3.24, 7.23, 0.49], [8.22, 1.88, 6.91], [5.77, 6.49, 9.22], [6.97, 8.73, 1.44], [8.18, 1.55, 10.52], [2.3, 2.77, 3.14], [6.74, 4.73, 4.65], [9.35, 3.57, 9.13], [8.31, 6.09, 10.3], [4.72, 8.97, 9.81], [4.33, 0.27, 2.33], [10.5, 1.27, 9.5], [10.45, 4.06, 0.59], [9.36, 6.48, 5.54], [1.19, 9.38, 9.21], [2.83, 7.02, 8.08], [6.16, 0.48, 0.03], [3.64, 9.43, 7.34], [3.06, 0.41, 4.5], [4.87, 2.79, 0.72], [1.46, 5.87, 6.09], [1.9, 0.94, 7.34], [4.41, 7.91, 2.89], [2.46, 4.59, 1.14], [4.79, 1.62, 5.84], [5.56, 2.36, 3.5], [2.01, 1.81, 0.72], [1.67, 6.46, 3.06], [5.81, 5.82, 1.4], [8.67, 10.1, 5.31], [0.13, 4.29, 3.82], [9.92, 4.02, 6.62], [2.7, 3.4, 5.95], [6.38, 3.13, 9.09], [1.64, 3.63, 8.75], [4.08, 4.6, 9.24], [4.12, 4.78, 3.78], [7.0, 7.7, 7.13], [8.02, 0.26, 2.39], [4.79, 5.03, 6.84], [8.66, 2.34, 3.99]], "Zn": [[2.71, 8.19, 3.69], [7.49, 7.56, 8.96], [4.16, 3.35, 2.37], [7.35, 3.55, 3.21], [7.41, 6.18, 5.94]]}}, "density": {"method": "The volume that VASP's r²SCAN+rVV10 gave after the learned potential's quench.", "known_error": "It was 4% from the measured density (root mean square) in 45 oxide glasses and dense films.", "g_per_cm3": 5.77}, "thermal_conductivity": {"method": "Calculated by the harmonic theory of Allen and Feldman, in r²SCAN+rVV10 without spin, by our plane-wave PAW DFT code. That relaxed the cell's atoms again at its volume, to 0.003 eV/Å, and found its force constants by perturbation theory, at 500 eV and Γ. They were interpolated to 4×4×4 wavevectors, with the long-ranged forces of the Born charges. A mode's diffusivity sums its couplings to the others by the heat flux, and we gave that sum's delta function a Gaussian's standard deviation of 1.1 meV, which is four spacings of the lower half of the modes. The modes have Bose–Einstein statistics, and the structure is frozen at every temperature. Anharmonicity, the long free paths of sound waves, any electrons' heat and a film's interfaces are left out.", "known_error": "It usually reads low, and it failed its check on films. For about 55 bulk oxide glasses at room temperature, it gave a median 0.8 of the measured value, and 0.65 to 1.1 for eight in ten. About a quarter of those were measured as diffusivities, which we multiplied by our own heat capacities. For 19 oxide and nitride films the median was 0.8 too, but that range was 0.5 to 1.6, and it predicted the changes between one laboratory's films no better than assuming none. In–Zn and In–Ga–Zn oxides read 0.45 to 0.75, and no oxide of Hf or Zr could be checked. Other temperatures are nearly unchecked, and the cold values can be much lower still, as Si₃N₄'s was at 100 K.", "at_300_k_w_per_m_k": 0.744, "along_x_y_and_z_at_300_k_w_per_m_k": [0.735, 0.735, 0.762], "by_temperature_w_per_m_k": {"100 K": 0.423, "150 K": 0.552, "200 K": 0.64, "250 K": 0.701, "300 K": 0.744, "400 K": 0.798, "500 K": 0.827, "600 K": 0.845}}, "dielectric_response": {"method": "Perturbation theory in r²SCAN+rVV10 by our DFT code, on a shifted 2×2×2 mesh, with the ions' part from the harmonic modes at Γ. One soft mode can dominate that part in a cell.", "known_error": "These weren't themselves checked against measurements. In 356 oxide cells both constants were a median 2% above those of a method in VASP, whose static constant erred by about 25% against measured oxides. That one was 1.6 to 1.8 times too high for five of nine films with much La or Zr, and only 0.4 to 0.6 of the four highest measured constants, those of Nb₂O₅, SrTa₂O₆, LaLuO₃ and a bismuth borate.", "electronic_dielectric_constant": 3.88, "static_dielectric_constant": 13.7, "mean_born_charges_e": {"Ga": 3.02, "Ge": 3.51, "In": 3.24, "O": -1.98, "Zn": 2.25}}, "run_times": ["r²SCAN+rVV10 relaxation, perturbation theory with a field and Allen–Feldman sums in our DFT code (98 atoms): 531 s on 16 vCPUs (AMD EPYC)."]}